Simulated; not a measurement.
{"formula": "MgNb2V2O8", "space_group": "C2", "property": "band gap", "method": {"name": "HSE06, without phonons or spin–orbit coupling", "program": "dft", "known_error": "In our tests on seven magnetic oxides of Ti or V, HSE06's gap was 0.9 to 2.2 eV wider than the measured one."}, "notes": ["Whether the gap is direct is judged in the zone of the magnetic cell, which is twice as large as the crystal's primitive cell and folds its bands.", "HSE06 can hold up moments and open a false gap in a compound that is really a metal, as many with one d electron or a mixed valence are.", "The remaining notes are on the crystal's structure and ground state.", "r²SCAN+U can choose the wrong magnetic order, or give one to a crystal that really has none."], "structure": {"cell": {"a": 6.096, "b": 13.91, "c": 4.903, "beta": 126.67}, "sites": [["Mg", "2a", 0, 0, 0], ["Nb", "2a", 0, 0.6714, 0], ["Nb", "2b", 0, 0.8417, 0.5], ["V", "2a", 0, 0.2009, 0], ["V", "2b", 0, 0.3255, 0.5], ["O", "4c", 0.2005, 0.9256, 0.4281], ["O", "4c", 0.231, 0.7211, 0.4686], ["O", "4c", 0.2479, 0.5938, 0.9977], ["O", "4c", 0.2391, 0.8, 0.976]], "relaxed_in": "r²SCAN+U (U = 1 eV on V)", "starting_structure": "a calculated one from the Materials Project"}, "values": {"band_gap_eV": 2.16, "gap_type": "indirect", "least_direct_gap_eV": 2.21, "sizes_of_the_largest_moments_within_atomic_spheres_μB": {"V": 2.14}}, "ground_state": {"method": "r²SCAN+U", "program": "dft", "energy_above_hull_meV_per_atom": 72, "band_gap_eV": 1.37, "magnetic_order": "antiferromagnetic"}, "run_times": {"this_property": ["HSE06 single point with band energies (26 atoms, 30 k-points, bands at 13 k-points, spin-polarised): 2.8 min on 16 vCPUs (AMD EPYC)."]}}